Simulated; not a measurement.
{"formula": "TmYH2Br4", "space_group": "P-6m2", "property": "relaxed structure and formation energy", "method": {"name": "r²SCAN+rVV10", "program": "our DFT code", "known_error": "On layered crystals in our tests, it missed measured formation enthalpies by 0.08 eV per atom and volumes by 1.9% on average. Its competing phases and elements may have used any of our builds. Put on one zero, their energies agreed within 0.13 meV per atom in nine of ten, but about one magnetic run in fifty ended in another state."}, "notes": ["A learned potential took the relaxation's first steps, and DFT finished it. No distortion of lower symmetry was looked for, except any that an order of spins or orbitals brings, so the crystal may be unstable against one.", "The hull is built from a list of measured and predicted phases of these elements, in the same method. Most of those were relaxed by a learned potential and then loosely by DFT, which in a few left the potential's cell as it was.", "The formation energy leaves out zero-point energy, which matters with so much hydrogen.", "A label such as H1 counts that element's sites, in the structure's order.", "Our list of phases has no other structure of this formula, so none was compared.", "Tm is calculated as trivalent, with its 4f electrons held in the core, so their moment and levels are left out. Its PAW file is pslibrary's, regenerated with an added f projector that was set by agreement with VASP.", "Holding 4f in the core leaves false steps in formation energy from one lanthanide to the next. The energy above the hull mostly cancels these steps. A frozen 4f shell overstates the lanthanides' contraction. In our r²SCAN tests against measured cells, insulators' volumes were typically 2% too large with Pr or Nd and 1 to 2% too small with Dy to Tm, against 0.5% too large with Y, La or Lu. Tm's empty 4f level may really lie below the conduction band, and narrow the gap.", "The gap in r²SCAN+rVV10 is usually too narrow, unless a real 4f level lies inside it."], "values": {"formation_energy_eV_per_atom": -1.749, "energy_above_hull_meV_per_atom": 2, "band_gap_eV": 3.98, "gap_is_direct": false, "least_direct_gap_eV": 4.1, "density_g_per_cm3": 5.57, "volume_Å3_per_atom": 21.58, "magnetic_order_without_4f_moments": "none", "dimensions_of_bonding": 2, "is_polar": false, "nearest_neighbours_Å": {"Tm–H": 2.18, "Y–H": 2.18, "Tm–Br": 2.88, "Y–Br": 2.91}, "neighbours": {"Tm": "3 H at 2.18 Å and 6 Br at 2.88 Å", "Y": "3 H at 2.18 Å and 6 Br at 2.91 Å", "H1": "3 Tm at 2.18 Å", "H2": "3 Y at 2.18 Å", "Br1": "3 Y at 2.91 Å", "Br2": "3 Tm at 2.88 Å"}, "shortest_distances_of_other_pairs_Å": {"Tm–Tm": 3.78, "Y–Y": 3.78}, "lowest_mixture_of_other_formulas": [{"formula": "TmHBr2", "space_group": "P6_3/mmc", "share_of_atoms": 0.5, "formation_energy_eV_per_atom": -1.745, "structure_is_by_analogy": true}, {"formula": "YHBr2", "space_group": "P6_3/mmc", "share_of_atoms": 0.5, "formation_energy_eV_per_atom": -1.758, "structure_is_by_analogy": true}], "energy_above_that_mixture_meV_per_atom": 2}, "structure": {"cell": {"a": 3.777, "c": 13.974}, "sites": [["Tm", "1a", 0, 0, 0], ["Y", "1b", 0, 0, 0.5], ["H", "1c", "1/3", "2/3", 0], ["H", "1f", "2/3", "1/3", 0.5], ["Br", "2h", "1/3", "2/3", 0.3624], ["Br", "2i", "2/3", "1/3", 0.1343]], "relaxed_in": "r²SCAN+rVV10", "before_relaxation": {"source": "a calculated one from the Open Quantum Materials Database", "space_group": "P-6m2", "cell": {"a": 3.803, "c": 14.767}, "sites": [["Tm", "1a", 0, 0, 0], ["Y", "1b", 0, 0, 0.5], ["H", "1c", "1/3", "2/3", 0], ["H", "1f", "2/3", "1/3", 0.5], ["Br", "2h", "1/3", "2/3", 0.3697], ["Br", "2i", "2/3", "1/3", 0.128]]}}, "notes_on_the_results": {"notes": ["Through its 3 H and 6 Br, Tm shares faces with 6 Tm. Through its 3 H and 6 Br, Y shares faces with 6 Y.", "The strongest bonds, judged by their lengths, form layers, and the shortest contact between those is Br–Br at 3.86 Å.", "The formation energy is relative to hcp Tm (taken without spin, though weak 5d moments would lower that metal by about 25 meV per atom in r²SCAN with 4f frozen), hcp Y (ferromagnetic in r²SCAN+rVV10, unlike the real metal; the moments lower that metal by about 40 meV per Y atom), H₂ molecules and solid Br₂.", "No moments survive from a start with parallel spins.", "The band gap is indirect, from Γ to a point near k = (0.15, 0.03, 0). The least direct gap lies at a point near k = (0.06, 0, 0). Here k is in the reciprocal axes of the conventional cell."]}, "run_times": {"relaxation_and_ground_state": ["The learned potential PET-OMat, first guess at the structure, which DFT may not use (8 atoms): 10 s on 4 vCPUs (AMD EPYC).", "Our DFT code, r²SCAN+rVV10 single point (8 atoms, 72 k-points, spin-polarised): 15 s on 4 vCPUs (Intel Xeon).", "Our DFT code, r²SCAN+rVV10 relaxation, 2 runs (8 atoms, 72 k-points): 11 s (2 steps) and 31 s (7 steps) on 4 vCPUs (Intel Xeon).", "Our DFT code, r²SCAN+rVV10 relaxation (8 atoms, 300 k-points, 3 steps): 6 s on 16 vCPUs (Intel Xeon).", "Our DFT code, r²SCAN+rVV10 single point with band energies, 2 runs (8 atoms, 72 k-points): 13 s (bands at 23 k-points) and 15 s (bands at 57 k-points) on 4 vCPUs (Intel Xeon).", "Together these used 7.9 vCPU-minutes."]}}